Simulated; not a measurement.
{"formula": "Ba2RhAg", "space_group": "P2_1/m", "property": "Bader charges", "method": {"name": "r²SCAN, with Bader's analysis of the density", "program": "our DFT code", "known_error": "In our tests on over 100 crystals, our DFT code's and VASP's mean charges of an element differed by 0.01 e in the median, and by about 0.3 e at most, in perchlorates, where our DFT code's match a calculation with all the electrons."}, "notes": ["A Bader charge is not an oxidation state: in a salt it's usually smaller, and in an alloy it also counts how the atoms share the space.", "Our own script averages the atoms' charges, and gives any maximum of the density on a bond between two like atoms of a non-metal or metalloid to those atoms.", "Electrons between the atoms, as in an electride, count as an atom's unless the density has a maximum there."], "structure": {"cell": {"a": 6.567, "b": 4.538, "c": 9.033, "beta": 110.61}, "sites": [["Ba", "2e", 0.2219, 0.25, 0.4467], ["Ba", "2e", 0.2285, 0.25, 0.9146], ["Rh", "2e", 0.626, 0.25, 0.281], ["Ag", "2e", 0.6415, 0.25, 0.7844]], "relaxed_in": "r²SCAN", "starting_structure": "a calculated one from the Alexandria database"}, "values": {"mean_charges_e": {"Ba": 1.09, "Rh": -1.36, "Ag": -0.82}, "mean_basin_volumes_Å3": {"Ba": 30.4, "Rh": 33.2, "Ag": 31.9}}, "ground_state": {"method": "r²SCAN", "program": "our DFT code", "energy_above_hull_meV_per_atom": 23, "magnetic_order": "none"}, "run_times": {"this_property": ["Our DFT code, r²SCAN single point with Bader charges (8 atoms, 336 k-points): 12 s on 16 vCPUs (AMD EPYC)."]}}